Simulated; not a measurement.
{"formula": "CdGeP2", "space_group": "I-42d", "property": "band gap under pressure", "method": {"name": "r²SCAN, from cells of slightly less and more volume with the shape and atoms relaxed, at 0 K", "program": "dft", "known_error": "In our tests of r²SCAN on nine mostly stiff crystals without moments, the gap's dE/d ln V was on average 1.0 eV from the measured one and its dE/dP 7 meV per GPa, though a soft crystal's error per GPa can be many times that."}, "notes": ["The remaining notes are on the crystal's structure and ground state.", "The gap in r²SCAN is typically 20 to 30% too narrow, by our tests."], "structure": {"cell": {"a": 5.76, "c": 10.828}, "sites": [["Cd", "4a", 0, 0, 0], ["Ge", "4b", 0, 0, 0.5], ["P", "8d", 0.2834, 0.25, 0.125]], "relaxed_in": "r²SCAN", "starting_structure": "a measured one from the Crystallography Open Database"}, "values": {"gap_slope_with_pressure_meV_per_GPa": 91.1, "gap_slope_with_log_volume_eV": -6.75, "least_direct_gap_slope_with_log_volume_eV": -6.75, "hydrostatic_bulk_modulus_GPa": 74.1}, "measured": ["Measured: pressure slope of the gap 97 meV/GPa (300 K, absorption)."], "ground_state": {"method": "r²SCAN", "program": "dft", "energy_above_hull_meV_per_atom": 0, "band_gap_eV": 1.25, "magnetic_order": "none"}, "notes_on_the_results": {"notes": ["With 2% less and more volume (steps of 0.02 in ln V), and the shape and atoms relaxed, the pressure changes by +1.55 and −1.41 GPa, which is a bulk modulus of 74.1 GPa. Each 1% of volume changes a by 0.31% and c by 0.37%.", "The r²SCAN gap changes by +137 meV when squeezed and by −133 meV when stretched, so dE/d ln V is −6.75 eV and dE/dP is 91.1 meV per GPa.", "The gap stays direct, so the least direct gap has nearly the same slope."]}, "run_times": {"this_property": ["r²SCAN relaxation in a fixed cell, 7 runs (8 atoms, 200 k-points): from 14 s (2 steps) to 29 s (3 steps) on 4 vCPUs (AMD EPYC), summing to 2.0 min.", "r²SCAN single point with band energies, 3 runs (8 atoms, 75 k-points, bands at 37 k-points): 11 to 12 s each on 4 vCPUs (AMD EPYC), summing to 34 s.", "Together these used 10 vCPU-minutes."]}}